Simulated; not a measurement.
{"formula": "La2RhSi", "space_group": "P2_1/m", "property": "electric field gradients and quadrupole couplings", "method": {"name": "r²SCAN", "program": "dft", "known_error": "In our tests on 74 crystals, 83 quadrupole couplings of various elements lay typically 10% from the measured ones, and within 25% four times in five, though small ones can be far off."}, "notes": ["The gradients are for atoms at rest. Vzz is the tensor's principal value of largest size. A coupling is the size of eQVzz/h, for the isotope's tabulated quadrupole moment Q (Stone, IAEA, INDC(NDS)-0833, 2021). A site's number counts its element's sites in the structure's order."], "caution": "Some of these results are doubtful; see the notes after them.", "structure": {"cell": {"a": 5.406, "b": 4.45, "c": 8.466, "beta": 98.45}, "sites": [["La", "2e", 0.2269, 0.25, 0.406], ["La", "2e", 0.7221, 0.25, 0.9432], ["Rh", "2e", 0.65, 0.25, 0.293], ["Si", "2e", 0.188, 0.25, 0.767]], "relaxed_in": "r²SCAN", "starting_structure": "a calculated one from the Alexandria database"}, "values": {"sites": {"La1": {"Vzz_1e21_V_per_m2": 14.6, "asymmetry": 0.34, "Vzz_axis": "towards a neighbouring Rh", "isotope": "139La", "quadrupole_coupling_size_MHz": 72.8, "highest_NQR_line_MHz": 15.4}, "La2": {"Vzz_1e21_V_per_m2": -8.94, "asymmetry": 0.17, "Vzz_axis": "at 34° to its shortest bond (to Rh)", "isotope": "139La", "quadrupole_coupling_size_MHz": 44.5, "highest_NQR_line_MHz": 9.51}, "Rh": {"Vzz_1e21_V_per_m2": -19.9, "asymmetry": 0.72}, "Si": {"Vzz_1e21_V_per_m2": 0.9, "asymmetry": 0.61}}}, "ground_state": {"method": "r²SCAN", "program": "dft", "energy_above_hull_meV_per_atom": 35, "magnetic_order": "none"}, "notes_on_the_results": {"notes": ["At Rh and Si, a coarser mesh of k-points may change the gradient by up to a quarter, or by 0.04 × 10²¹ V/m² where it is small."]}, "run_times": {"this_property": ["r²SCAN single point with electric field gradients, 2 runs (8 atoms): 22 s (936 k-points) and 50 s (1,980 k-points) on 16 vCPUs (Intel Xeon)."]}}